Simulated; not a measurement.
{"material": "amorphous Ca₂Ta₂O₇ on 4H-SiC", "family": "amorphous insulators on GaN and silicon carbide", "design": {"channel": "4H-SiC", "host": "Ta", "guest": "Ca", "share": 0.5, "nitrogen": 0}, "what": "one cell of amorphous Ca₂Ta₂O₇", "formula": "Ca18Ta18O63", "method": "Quenched from the melt with the learned potential PET-MAD, which also gave the vibrations, and relaxed with its cell in r²SCAN (our DFT code). The gap with vibrations is from one snapshot, so its difference from the gap at rest is noisy. A gap is at Γ. It passes over one filled level for every 20 anions, and up to as many empty ones that are spread over fewer than ten atoms. The optical permittivity is from r²SCAN in VASP.", "check_against_measurements": {"summary": "Barriers for holes were compared with 18 photoemission values from three groups, mostly of simple oxides on GaN. A change of insulator within one group's values was 0.63 eV off, against 1.03 eV for predicting no change, but among the metal oxides alone it was hardly better than predicting no change. Barriers for electrons failed the same check (1.6 eV off, no better than no change), and oxynitrides, the interface's own dipole and the other properties are unchecked.", "properties": {"barrier for holes": {"bar": "missed, with an error in a change of 0.63 eV, where 0.5 was allowed and predicting no change gives 1.03", "least_change_taken_as_resolved": "0.65 eV"}}, "failed": {"barrier for electrons": "an error in a change of 1.63 eV, against a bar of 0.50 and 1.60 for predicting no change"}}, "known_limit": "Against 12 measured cases on GaN and SiC, ten of this method's conduction edges were within about 0.8 eV, as often high as low. MgO's was about 3 eV too low, and that of an oxide of Al and Ti 1.5 eV too high. So a change in the barrier for electrons between insulators was no better than predicting none.", "caveats": ["By our own rule, a cell is partly crystallised if its cations' strongest Bragg peak is over half a perfect crystal's. Glassy ones have 0.15 to 0.4 of it, and some lie between.", "The hybrid's gaps of these glasses can miss those of real films by about 2 eV either way. Silica's is 9.9 eV against a measured 8.9 (Afanas'ev and Stesmans, 2000), and MgO's barriers on GaN are 2.3 eV for holes and 0.1 for electrons, against a measured 1.2 and 2.8 (Supardan and colleagues, 2019)."], "quench_ps": 13.8, "partly_crystallised": false, "density_g_cm3": 5.396, "optical_permittivity_zz": 3.254, "gap_ev": {"r2scan": 3.975, "hse06": 5.034, "dielectric_dependent_pbe0": 6.318, "dielectric_dependent_pbe0_with_vibrations": 6.22}, "cations": {"Ca": {"anions_around": 5.889, "median_bond_angstrom": 2.369}, "Ta": {"anions_around": 5.444, "median_bond_angstrom": 1.951}}, "largest_force_left_ev_angstrom": 0.052, "structure_from_learned_potential": {"lattice_angstrom": [[11.55, 0.0, 0.0], [0.0, 11.55, 0.0], [0.0, 0.0, 11.55]], "sites_fractional": [["O", 0.7684, 0.7107, 0.5488], ["Ca", 0.3875, 0.9988, 0.9948], ["Ca", 0.5521, 0.0842, 0.5055], ["O", 0.4972, 0.4626, 0.2107], ["O", 0.9342, 0.4734, 0.9803], ["O", 0.9613, 0.3397, 0.3374], ["O", 0.8343, 0.7546, 0.2952], ["Ca", 0.8804, 0.558, 0.6282], ["O", 0.1063, 0.5566, 0.2295], ["O", 0.4455, 0.5537, 0.4565], ["Ta", 0.3046, 0.247, 0.389], ["O", 0.6605, 0.2781, 0.0447], ["O", 0.3944, 0.2652, 0.0062], ["O", 0.3602, 0.6506, 0.2723], ["O", 0.0861, 0.3199, 0.8262], ["Ca", 0.0759, 0.9392, 0.3915], ["O", 0.2873, 0.968, 0.8196], ["O", 0.558, 0.7443, 0.3239], ["Ta", 0.7466, 0.0211, 0.7554], ["O", 0.9571, 0.0801, 0.4651], ["O", 0.4175, 0.7615, 0.5532], ["Ca", 0.8654, 0.8988, 0.0952], ["O", 0.6842, 0.9053, 0.4011], ["O", 0.9426, 0.5715, 0.417], ["Ta", 0.3701, 0.6726, 0.8972], ["O", 0.6385, 0.0837, 0.251], ["O", 0.2213, 0.1114, 0.0067], ["O", 0.4112, 0.4987, 0.9451], ["Ta", 0.9663, 0.6433, 0.2694], ["Ta", 0.9876, 0.0965, 0.6192], ["Ca", 0.1044, 0.8415, 0.811], ["Ta", 0.8236, 0.4269, 0.3602], ["O", 0.2914, 0.4384, 0.7502], ["O", 0.3857, 0.0384, 0.6138], ["O", 0.4641, 0.9741, 0.3814], ["O", 0.9759, 0.689, 0.8308], ["O", 0.2687, 0.6646, 0.0261], ["Ca", 0.1129, 0.4693, 0.427], ["O", 0.3102, 0.2189, 0.7772], ["O", 0.683, 0.5671, 0.3614], ["O", 0.9909, 0.997, 0.2236], ["Ta", 0.3924, 0.3533, 0.8626], ["Ca", 0.1967, 0.7485, 0.179], ["O", 0.2219, 0.6296, 0.4962], ["Ta", 0.5956, 0.9313, 0.2553], ["Ta", 0.0907, 0.0369, 0.1001], ["Ca", 0.5622, 0.2697, 0.2137], ["O", 0.6278, 0.9132, 0.7495], ["Ta", 0.3381, 0.993, 0.286], ["Ta", 0.9037, 0.6291, 0.9603], ["O", 0.442, 0.8144, 0.9303], ["Ca", 0.7161, 0.309, 0.6612], ["O", 0.088, 0.202, 0.1491], ["O", 0.1219, 0.9804, 0.6565], ["Ta", 0.7191, 0.7411, 0.4048], ["Ta", 0.3313, 0.7168, 0.4278], ["O", 0.214, 0.9479, 0.1657], ["O", 0.8371, 0.1092, 0.0961], ["O", 0.7841, 0.4559, 0.7691], ["O", 0.197, 0.3811, 0.0401], ["Ta", 0.251, 0.2453, 0.0997], ["Ca", 0.8975, 0.3281, 0.8542], ["O", 0.7288, 0.3082, 0.3081], ["Ta", 0.2622, 0.0752, 0.704], ["O", 0.8925, 0.977, 0.6907], ["Ca", 0.637, 0.8389, 0.9426], ["O", 0.8634, 0.5158, 0.2139], ["Ta", 0.5219, 0.5767, 0.3191], ["Ca", 0.3127, 0.5088, 0.1333], ["O", 0.573, 0.043, 0.9957], ["Ca", 0.0165, 0.3984, 0.1426], ["Ca", 0.6336, 0.5152, 0.8703], ["Ca", 0.4439, 0.8584, 0.7163], ["O", 0.6843, 0.1159, 0.634], ["O", 0.06, 0.7694, 0.3129], ["O", 0.9082, 0.2208, 0.6751], ["O", 0.7805, 0.969, 0.9145], ["Ca", 0.3757, 0.5788, 0.6425], ["O", 0.7493, 0.1763, 0.843], ["O", 0.2644, 0.8571, 0.3675], ["Ta", 0.1592, 0.3482, 0.6936], ["O", 0.441, 0.9207, 0.1745], ["O", 0.6801, 0.8646, 0.1385], ["O", 0.1382, 0.1872, 0.6327], ["O", 0.5306, 0.3518, 0.7907], ["Ca", 0.8662, 0.157, 0.2878], ["O", 0.2481, 0.3378, 0.5078], ["O", 0.2367, 0.0942, 0.3931], ["O", 0.0363, 0.9465, 0.9813], ["O", 0.2727, 0.7154, 0.7776], ["O", 0.2625, 0.3399, 0.259], ["O", 0.4608, 0.2395, 0.4109], ["O", 0.3568, 0.1447, 0.211], ["Ta", 0.7071, 0.1337, 0.9997], ["O", 0.9617, 0.7103, 0.0919], ["O", 0.0618, 0.4501, 0.6211], ["O", 0.7925, 0.4185, 0.5189], ["O", 0.746, 0.6639, 0.9499], ["O", 0.4966, 0.6359, 0.7878]]}, "structure_after_r2scan": {"lattice_angstrom": [[11.724, -0.081, -0.075], [-0.081, 11.448, 0.177], [-0.075, 0.177, 11.437]], "sites_fractional": [["O", 0.7873, 0.735, 0.5139], ["Ca", 0.411, 0.0171, 0.9855], ["Ca", 0.527, 0.0865, 0.5414], ["O", 0.4952, 0.4677, 0.2149], ["O", 0.946, 0.4614, 0.9732], ["O", 0.9585, 0.3345, 0.3385], ["O", 0.8471, 0.7563, 0.2567], ["Ca", 0.8839, 0.5731, 0.6206], ["O", 0.1137, 0.5496, 0.2237], ["O", 0.466, 0.5522, 0.4641], ["Ta", 0.3056, 0.2487, 0.3982], ["O", 0.6499, 0.3043, 0.0367], ["O", 0.3948, 0.2535, 0.0124], ["O", 0.3688, 0.6528, 0.2847], ["O", 0.0965, 0.3131, 0.8289], ["Ca", 0.0793, 0.9347, 0.3887], ["O", 0.2765, 0.9658, 0.8361], ["O", 0.5634, 0.7573, 0.321], ["Ta", 0.7116, 0.0274, 0.7764], ["O", 0.9588, 0.0667, 0.4689], ["O", 0.4237, 0.7377, 0.5811], ["Ca", 0.8507, 0.8969, 0.0886], ["O", 0.7094, 0.9255, 0.3344], ["O", 0.9483, 0.5732, 0.4008], ["Ta", 0.3772, 0.6742, 0.9121], ["O", 0.588, 0.0821, 0.1512], ["O", 0.2306, 0.0943, 0.0287], ["O", 0.3966, 0.4948, 0.9567], ["Ta", 0.9811, 0.6437, 0.2501], ["Ta", 0.9724, 0.0929, 0.6262], ["Ca", 0.1088, 0.8322, 0.8346], ["Ta", 0.8271, 0.4275, 0.348], ["O", 0.2918, 0.4406, 0.7473], ["O", 0.3586, 0.0299, 0.6215], ["O", 0.489, 0.9939, 0.3736], ["O", 0.9716, 0.6827, 0.8127], ["O", 0.2758, 0.6724, 0.0392], ["Ca", 0.1088, 0.4648, 0.4259], ["O", 0.3077, 0.2152, 0.7844], ["O", 0.6904, 0.582, 0.339], ["O", 0.9773, 0.9964, 0.226], ["Ta", 0.3819, 0.3551, 0.8695], ["Ca", 0.2302, 0.7658, 0.1914], ["O", 0.2225, 0.6156, 0.4971], ["Ta", 0.5827, 0.9306, 0.2222], ["Ta", 0.0873, 0.0325, 0.112], ["Ca", 0.5567, 0.2758, 0.2172], ["O", 0.6079, 0.9119, 0.73], ["Ta", 0.343, 0.995, 0.3083], ["Ta", 0.9084, 0.6161, 0.947], ["O", 0.4458, 0.8216, 0.936], ["Ca", 0.7282, 0.3203, 0.6488], ["O", 0.0867, 0.1995, 0.1438], ["O", 0.0982, 0.9812, 0.6892], ["Ta", 0.7339, 0.7551, 0.3681], ["Ta", 0.3413, 0.7008, 0.4493], ["O", 0.1969, 0.9586, 0.2135], ["O", 0.8129, 0.1086, 0.1063], ["O", 0.7875, 0.4627, 0.7679], ["O", 0.2065, 0.3746, 0.0384], ["Ta", 0.2549, 0.2376, 0.1078], ["Ca", 0.9113, 0.3276, 0.8385], ["O", 0.7289, 0.3034, 0.3066], ["Ta", 0.2445, 0.0749, 0.7179], ["O", 0.8546, 0.0006, 0.694], ["Ca", 0.6372, 0.793, 0.9082], ["O", 0.8711, 0.5116, 0.2009], ["Ta", 0.527, 0.5842, 0.3181], ["Ca", 0.3035, 0.508, 0.1453], ["O", 0.5831, 0.0725, 0.9071], ["Ca", 0.0239, 0.3911, 0.1388], ["Ca", 0.6488, 0.4802, 0.9025], ["Ca", 0.4206, 0.8618, 0.7251], ["O", 0.6572, 0.1413, 0.6583], ["O", 0.0739, 0.7664, 0.3017], ["O", 0.9077, 0.2333, 0.6576], ["O", 0.7693, 0.941, 0.9113], ["Ca", 0.4432, 0.5515, 0.6666], ["O", 0.7755, 0.1837, 0.8639], ["O", 0.2853, 0.8528, 0.3959], ["Ta", 0.1591, 0.3497, 0.6906], ["O", 0.4132, 0.9136, 0.1799], ["O", 0.6488, 0.8499, 0.1081], ["O", 0.1295, 0.1858, 0.6383], ["O", 0.5143, 0.3741, 0.7898], ["Ca", 0.8684, 0.1475, 0.2973], ["O", 0.2448, 0.3375, 0.5146], ["O", 0.2437, 0.0928, 0.4119], ["O", 0.0358, 0.9421, 0.9921], ["O", 0.2831, 0.7141, 0.7899], ["O", 0.2546, 0.3381, 0.264], ["O", 0.4592, 0.2466, 0.4265], ["O", 0.3588, 0.1522, 0.2308], ["Ta", 0.6937, 0.1546, 0.0048], ["O", 0.9729, 0.7003, 0.0718], ["O", 0.0562, 0.4502, 0.6225], ["O", 0.7908, 0.4381, 0.5067], ["O", 0.753, 0.6415, 0.9552], ["O", 0.5189, 0.6364, 0.8264]]}, "run_times": ["r²SCAN and HSE06 on the channel's crystal in our DFT code (8 atoms): 8 s on 16 vCPUs (Intel Xeon).", "melt, quench and vibrations of the glass with PET-MAD, 6 runs (99 atoms): 1,443 to 1,589 s each on 4 vCPUs (AMD EPYC).", "r²SCAN relaxation of the glass in our DFT code, 6 runs (99 atoms): 167 to 569 s each on 16 vCPUs (AMD EPYC, Intel Xeon).", "levels of the glass in our DFT code, once with HSE06 and twice with dielectric-dependent PBE0, 6 runs (99 atoms): 236 to 443 s each on 16 vCPUs (AMD EPYC, Intel Xeon).", "melt and quench of the insulator on the channel with PET-MAD, 10 runs (279 atoms): 1,014 to 1,461 s each on 16 vCPUs (AMD EPYC).", "r²SCAN relaxation of the stack in our DFT code, 10 runs (375 atoms): 269 to 430 s each on 16 vCPUs (AMD EPYC, Intel Xeon)."]}